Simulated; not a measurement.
{"formula": "Ho2NiSn6", "space_group": "Cmmm", "property": "surface energy and work function", "of": {"face": "(0 0 1)", "terminations": ["Ho2Sn2, with NiSn4 at 2.19 Å beneath it as cut", "NiSn4, with Ho2Sn2 at 2.19 Å beneath it as cut"]}, "method": {"name": "r²SCAN on a slab", "program": "our DFT code", "known_error": "In our r²SCAN tests, work functions were 0.2 eV too low on average and up to 0.7 (37 faces of 16 crystals), and five elements' mean surface energies within 21% of measurement; compounds' are untested."}, "notes": ["The slab has no spin, so any moment that Ni would take up at the face is left out.", "The surface stress is rough: in our test on one face of a metal, it went from 0.8 to 1.9 N/m with the mesh and the thickness.", "The cut breaks 16.3 Ho–Sn (3.15 to 3.46 Å), 8.2 Sn–Sn (3.07 Å) and 4.1 Ni–Sn (2.68 Å) bonds per nm², for the two new faces together.", "The slab's two sides differ, so its energy and stress are their means, and any pair of numbers is in the order of the terminations.", "The slab is bare and stoichiometric. A learned potential (PET-OMat) chose its cut and starting positions, from which r²SCAN relaxed it, with its middle held. A reconstruction may have been missed, and no other thickness was tried.", "The values leave out spin–orbit coupling.", "The remaining notes are on the crystal's structure and ground state.", "Ho is calculated as trivalent, with its 4f electrons held in the core, so their moment and levels are left out. Its PAW file is pslibrary's, regenerated with an added f projector that was set by agreement with VASP.", "The ground state's values with spin–orbit coupling are our DFT code's without it, plus the changes that VASP finds in r²SCAN, since our DFT code can't add it with our PAW files that hold 4f electrons in the core."], "caution": "The crystal's structure or ground state is in some doubt; see the notes after the results.", "structure": {"cell": {"a": 4.317, "b": 22.728, "c": 4.376}, "sites": [["Ho", "4i", 0, 0.1758, 0], ["Ni", "2c", 0.5, 0, 0.5], ["Sn", "4i", 0, 0.4316, 0], ["Sn", "4j", 0, 0.0693, 0.5], ["Sn", "4j", 0, 0.2937, 0.5]], "relaxed_in": "r²SCAN", "starting_structure": "a calculated one from the Open Quantum Materials Database", "slab": {"atoms": 27, "thickness_A": 13.1, "surface_cell": {"a": 4.32, "b": 11.57, "gamma": 100.8}}}, "values": {"mean_surface_energy_J_per_m2": 1.08, "work_function_eV": [3.65, 4.63], "mean_tensile_surface_stress_averaged_over_directions_N_per_m": 1.1, "outer_atoms_move_out_from_slab_middle_A": [{"Ho": -0.13, "Sn": 0.1}, {"Ni": -0.23, "Sn": 0.07}]}, "ground_state": {"method": "r²SCAN", "program": "our DFT code", "energy_above_hull_meV_per_atom": 0, "magnetic_order_without_4f_moments": "none"}, "notes_on_the_results": {"notes": ["Another cut of this face gives 1.11 J/m².", "The remaining notes are on the crystal's structure and ground state.", "Learned potentials relaxed some other structures of this formula and put them higher, and DFT didn't calculate them, so one may still be lower."]}, "run_times": {"this_property": ["The learned potential PET-OMat, first guess at the structure, which DFT may not use (9 atoms): 11 s on 4 vCPUs (AMD EPYC).", "The learned potential PET-OMat, screening and relaxations of candidate slabs, 3 runs (at most 112 atoms): from 44 s (1 face) to 3.3 min (14 faces) on 16 vCPUs (AMD EPYC), summing to 4.8 min.", "Our DFT code, r²SCAN relaxation in a fixed cell, 5 runs (cell with vacuum): from 16 s (9 atoms, 81 k-points, 4 steps) to 87 s (27 atoms, 36 k-points, 6 steps) on 16 vCPUs (AMD EPYC), summing to 5.2 min.", "Our DFT code, r²SCAN single point (9 atoms, 169 k-points, cell with vacuum): 54 s on 4 vCPUs (AMD EPYC).", "Our DFT code, r²SCAN single point, 7 runs: from 23 s (9 atoms, 1,014 k-points) to 79 s (27 atoms, 65 k-points, cell with vacuum) on 16 vCPUs (AMD EPYC), summing to 5.1 min.", "Together these used 4.1 vCPU-hours.", "These runs were for 5 cuts of its faces together."]}}